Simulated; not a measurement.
{"material": "amorphous Si₇₄Al₂₆ oxynitride with 8% N", "nominal_atomic_percent": {"Al": 9.29, "N": 5.14, "O": 59.12, "Si": 26.45}, "how_its_cells_were_made": "The learned potential PET-MAD-S 1.6 cooled 6 melts of about 98 atoms (starting temperature 4000 to 4400 K) at 87 to 97 K/ps, with its pressure corrected to DFT's, to 45% of their starting temperature, and then to 300 K in a few ps. VASP, in r²SCAN+rVV10 without spin, then relaxed each glass's atoms and volume at 0 K. Springs kept the hot anions from pairing. So fast a quench leaves more disorder than a real glass has, and the composition may really crystallise or unmix.", "cells": 6, "density": {"method": "The volume that VASP's r²SCAN+rVV10 gave after the learned potential's quench.", "known_error": "It was 4% from the measured density (root mean square) in 45 oxide glasses and dense films.", "g_per_cm3": 2.39}, "thermal_conductivity": {"method": "Calculated by the harmonic theory of Allen and Feldman, in r²SCAN+rVV10 without spin, by our plane-wave PAW DFT code. That relaxed each cell's atoms again at its volume, to 0.003 eV/Å, and found its force constants by perturbation theory, at 500 eV and Γ. They were interpolated to 4×4×4 wavevectors, with the long-ranged forces of the Born charges. A mode's diffusivity sums its couplings to the others by the heat flux, and we gave that sum's delta function a Gaussian's standard deviation of 1.5 to 1.6 meV, which is four spacings of the lower half of the modes. The modes have Bose–Einstein statistics, and the structure is frozen at every temperature. Anharmonicity, the long free paths of sound waves, any electrons' heat and a film's interfaces are left out.", "known_error": "It usually reads low, and it failed its check on films. For about 55 bulk oxide glasses at room temperature, it gave a median 0.8 of the measured value, and 0.65 to 1.1 for eight in ten. About a quarter of those were measured as diffusivities, which we multiplied by our own heat capacities. For 19 oxide and nitride films the median was 0.8 too, but that range was 0.5 to 1.6, and it predicted the changes between one laboratory's films no better than assuming none. In–Zn and In–Ga–Zn oxides read 0.45 to 0.75, and no oxide of Hf or Zr could be checked. Other temperatures are nearly unchecked, and the cold values can be much lower still, as Si₃N₄'s was at 100 K.", "numerical_tests": "In tests on three to fourteen oxide cells each, other k-points, a higher cutoff or HSE06 moved the value at 300 K by under 2%. Twice the atoms moved Al₂O₃'s by 2%, and SiO₂'s by −1 ± 8%. VASP's force constants, with our own sum, agreed within 3% in two cells.", "cautions": ["Some of these results are doubtful; see the notes after them."], "at_300_k_w_per_m_k": 0.931, "its_standard_error_over_the_cells": 0.01, "by_cell_at_300_k_w_per_m_k": {"1": 0.968, "2": 0.956, "3": 0.922, "4": 0.912, "5": 0.935, "6": 0.892}, "thermal_diffusivity_at_300_k_mm2_per_s": 0.523, "by_temperature_w_per_m_k": {"100 K": 0.441, "150 K": 0.629, "200 K": 0.762, "250 K": 0.859, "300 K": 0.931, "400 K": 1.03, "500 K": 1.09, "600 K": 1.13}, "notes_on_the_results": {"cautions": ["In cell 5, some interpolated modes away from Γ are imaginary, and are left out.", "In cell 5, halving or doubling the Gaussian changes the value at 100 K by 11%."]}}, "minimum_thermal_conductivity": {"method": "Cahill and Pohl's formula, for comparison, with the speeds of sound from Voigt's averages of VASP's r²SCAN+rVV10 elastic constants. For those a learned potential proposed how the ions follow a strain.", "known_error": "For about 75 oxides and nitrides, the value at 300 K was a median 1.0 times the measured one, and 0.7 to 1.6 for eight in ten. Such cells' Young's moduli average about a fifth under the measured ones, so the speeds are probably a tenth low.", "longitudinal_and_transverse_speeds_km_per_s": [6.01, 3.63], "at_300_k_w_per_m_k": 1.1, "at_high_temperature_w_per_m_k": 1.3}, "thermodynamics": {"method": "Our harmonic sums over the same r²SCAN+rVV10 modes of our DFT code, at constant volume.", "known_error": "They weren't checked against measurements. They leave out anharmonicity, expansion, the glass transition and the configurational entropy.", "heat_capacity_j_per_g_k": {"100 K": 0.254, "150 K": 0.41, "200 K": 0.542, "250 K": 0.652, "300 K": 0.745, "400 K": 0.885, "500 K": 0.979, "600 K": 1.04}, "vibrational_entropy_at_300_k_j_per_k_and_mole_of_atoms": 13.8, "zero_point_energy_mev_per_atom": 102.0}, "vibrations": {"method": "Our sums over the same harmonic r²SCAN+rVV10 modes and Allen–Feldman diffusivities of our DFT code, with the cells pooled. A participation ratio is 1 where all atoms share a mode's energy equally.", "known_error": "They weren't checked against measurements. In four cells of various glasses, VASP's wavenumbers agreed within about 5 cm⁻¹ (root mean square). So small a cell describes the lowest band poorly, and overstates a localised mode's participation ratio.", "columns": ["per cent of the modes", "their mean diffusivity in mm²/s", "per cent of the conductivity at 300 K", "their mean participation ratio at Γ", "per cent of the infrared intensity at Γ, by the Born charges of every cell"], "by_wavenumber_per_cm": {"0 to 100": [5.1, 0.963, 15.5, 0.46, 0.1], "100 to 200": [11.2, 0.761, 25.9, 0.5, 0.6], "200 to 300": [12.9, 0.621, 22.6, 0.47, 1.6], "300 to 400": [13.7, 0.462, 16.1, 0.48, 4.9], "400 to 500": [11.0, 0.337, 8.2, 0.45, 9.6], "500 to 600": [6.6, 0.301, 3.7, 0.36, 4.5], "600 to 700": [5.9, 0.344, 3.0, 0.35, 4.4], "700 to 800": [7.7, 0.258, 2.4, 0.31, 8.4], "800 to 900": [5.9, 0.162, 0.9, 0.21, 10.0], "900 to 1000": [4.0, 0.083, 0.2, 0.08, 12.2], "1000 to 1100": [7.7, 0.157, 0.6, 0.17, 26.5], "1100 to 1200": [6.4, 0.258, 0.7, 0.18, 13.2], "1200 to 1300": [1.9, 0.272, 0.2, 0.09, 3.7], "1300 to 1400": [0.1, 0.042, 0.0, 0.02, 0.2]}}, "dielectric_response": {"method": "Perturbation theory in r²SCAN+rVV10 by our DFT code, on a shifted 2×2×2 mesh, with the ions' part from the harmonic modes at Γ. One soft mode can dominate that part in a cell, so these are medians over every cell.", "known_error": "These weren't themselves checked against measurements. In 356 oxide cells both constants were a median 2% above those of a method in VASP, whose static constant erred by about 25% against measured oxides. That one was 1.6 to 1.8 times too high for five of nine films with much La or Zr, and only 0.4 to 0.6 of the four highest measured constants, those of Nb₂O₅, SrTa₂O₆, LaLuO₃ and a bismuth borate.", "electronic_dielectric_constant": 2.35, "static_dielectric_constant": 4.87, "mean_born_charges_e": {"Al": 2.63, "N": -1.94, "O": -1.66, "Si": 3.17}}, "run_times": ["r²SCAN+rVV10 relaxation, perturbation theory with a field and Allen–Feldman sums in our DFT code, 6 runs (98 atoms): 381 to 459 s each on 16 vCPUs (AMD EPYC)."]}